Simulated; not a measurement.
{"formula": "La2Pt4GaAs3", "space_group": "P-4m2", "property": "band gap", "method": {"name": "HSE06, without phonons or spin–orbit coupling, but for the values that name the coupling", "program": "dft", "known_error": "In our tests HSE06 closed several narrow gaps, of up to 0.3 eV, and an optical one of 0.75 eV. A zero can also be false where the real crystal has a lower symmetry."}, "values": {"band_gap_eV": 0.0, "band_gap_with_spin_orbit_eV": 0.0}, "structure": {"cell": {"a": 4.398, "c": 10.131}, "sites": [["La", "2g", 0, 0.5, 0.2457], ["Pt", "1a", 0, 0, 0], ["Pt", "1b", 0.5, 0.5, 0], ["Pt", "2g", 0, 0.5, 0.6231], ["Ga", "1c", 0.5, 0.5, 0.5], ["As", "1d", 0, 0, 0.5], ["As", "2g", 0, 0.5, 0.8674]], "relaxed_in": "r²SCAN", "starting_structure": "a calculated one from the Alexandria database"}, "ground_state": {"method": "r²SCAN", "program": "dft", "energy_above_hull_meV_per_atom": 88, "band_gap_eV": 0.0, "band_gap_with_spin_orbit_eV": 0.0, "magnetic_order": "none"}, "notes_on_the_results": {"notes": ["When HSE06 is made self-consistent with spin–orbit coupling, there is still no gap."]}, "run_times": {"this_property": ["HSE06 single point with band energies (10 atoms, 72 k-points, bands at 5 k-points): 20 s on 16 vCPUs (AMD EPYC).", "r²SCAN+SOC single point with band energies (10 atoms, 128 k-points, with a search for the band edges over many further k-points): 47 s on 16 vCPUs (Intel Xeon).", "HSE06+SOC single point with band energies (10 atoms, 72 k-points, bands at 3 k-points): 2.9 min on 32 vCPUs (AMD EPYC).", "Together these used 1.9 vCPU-hours."]}}